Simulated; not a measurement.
{"formula": "C22H20N6O10Zn", "space_group": "P-1", "property": "Bader charges", "method": {"name": "r²SCAN+rVV10, with Bader's analysis of the density", "program": "our DFT code", "known_error": "In our tests on over 100 crystals, our DFT code's and VASP's mean charges of an element differed by 0.01 e in the median, and by about 0.3 e at most, in perchlorates, where our DFT code's match a calculation with all the electrons."}, "notes": ["Sites are numbered by element in the order of the structure's list, and are given only where an element's atoms differ by 0.05 e or more.", "A Bader charge is not an oxidation state: in a salt it's usually smaller, and in an alloy it also counts how the atoms share the space.", "Our own script averages the atoms' charges, and gives any maximum of the density on a bond between two like atoms of a non-metal or metalloid to those atoms.", "The remaining notes are on the crystal's structure and ground state.", "In a crystal of molecules, the gap in r²SCAN+rVV10 was typically 35 to 45% narrower than by G₀W₀ in our tests."], "values": {"mean_charges_e": {"Zn": 1.4, "C": 0.59, "O": -1.25, "N": -1.33, "H": 0.31}, "charges_of_unlike_sites_e": {"C1": 0.55, "C2": 1.74, "C3": 0.55, "C4": -0.01, "C5": -0.03, "C6": 0.44, "C7": 0.0, "C8": 0.44, "C9": 1.73, "C10": 1.11, "C11": -0.03, "H1": 0.09, "H2": 0.06, "H3": 0.65, "H4": 0.1, "H5": 0.06, "H6": 0.64, "H7": 0.56, "H8": 0.08, "H9": 0.64, "H10": 0.17}, "mean_basin_volumes_Å3": {"Zn": 9.1, "C": 8.9, "O": 16.8, "N": 13.7, "H": 4.4}}, "structure": {"cell": {"a": 4.942, "b": 6.467, "c": 18.606, "alpha": 93.73, "beta": 97.87, "gamma": 110.58}, "sites": [["Zn", "1a", 0, 0, 0], ["C", "2i", 0.0285, 0.6679, 0.6068], ["C", "2i", 0.0244, 0.6263, 0.9106], ["C", "2i", 0.0187, 0.9628, 0.6804], ["C", "2i", 0.1657, 0.99, 0.3731], ["C", "2i", 0.1539, 0.2959, 0.4503], ["C", "2i", 0.1875, 0.2974, 0.1329], ["C", "2i", 0.2547, 0.1201, 0.4413], ["C", "2i", 0.3462, 0.3652, 0.2034], ["C", "2i", 0.3689, 0.5396, 0.2613], ["C", "2i", 0.4349, 0.0854, 0.1534], ["C", "2i", 0.4389, 0.0778, 0.5019], ["O", "2i", 0.0822, 0.4668, 0.8827], ["O", "2i", 0.1382, 0.7297, 0.9737], ["O", "2i", 0.2137, 0.6655, 0.2449], ["O", "2i", 0.3365, 0.2102, 0.9478], ["O", "2i", 0.477, 0.4334, 0.6794], ["N", "2i", 0.1169, 0.7963, 0.6712], ["N", "2i", 0.2466, 0.1229, 0.1029], ["N", "2i", 0.4994, 0.2275, 0.2145], ["H", "2i", 0.111, 0.5336, 0.6024], ["H", "2i", 0.0923, 0.0637, 0.7333], ["H", "2i", 0.0914, 0.6159, 0.1934], ["H", "2i", 0.2349, 0.8524, 0.361], ["H", "2i", 0.2178, 0.4022, 0.502], ["H", "2i", 0.2796, 0.3318, 0.9303], ["H", "2i", 0.3509, 0.7691, 0.7369], ["H", "2i", 0.4733, 0.1815, 0.5533], ["H", "2i", 0.5329, 0.2681, 0.9779], ["H", "2i", 0.5286, 0.9596, 0.1455]], "relaxed_in": "r²SCAN+rVV10", "starting_structure": "a measured one from the Crystallography Open Database"}, "ground_state": {"method": "r²SCAN+rVV10", "program": "our DFT code", "energy_above_hull_meV_per_atom": 176, "magnetic_order": "none"}, "notes_on_the_results": {"notes": ["The remaining notes are on the crystal's structure and ground state.", "Its volume ends 6% smaller than in the measured structure from which it began. The calculation leaves out thermal and zero-point expansion."]}, "run_times": {"this_property": ["Our DFT code, r²SCAN+rVV10 single point with Bader charges (59 atoms, 70 k-points): 52 s on 16 vCPUs (Intel Xeon)."]}}